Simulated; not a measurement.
{"formula": "MgNiF6", "space_group": "R-3", "property": "band gap under pressure", "method": {"name": "r²SCAN+U (U = 2.4 eV on Ni), from cells of slightly less and more volume with the shape and atoms relaxed, at 0 K", "program": "dft", "known_error": "In our tests of r²SCAN on nine mostly stiff crystals without moments, the gap's dE/d ln V was on average 1.0 eV from the measured one and its dE/dP 7 meV per GPa, though a soft crystal's error per GPa can be many times that."}, "notes": ["The remaining notes are on the crystal's structure and ground state.", "In a compound of low-spin Fe, Co or Ni without moments, the gap in r²SCAN+U can be too wide as well as too narrow."], "caution": "Some of these results are doubtful; see the notes after them.", "values": {"gap_slope_with_pressure_meV_per_GPa": 17.6, "gap_slope_with_log_volume_eV": -0.74, "least_direct_gap_slope_with_log_volume_eV": -0.74, "hydrostatic_bulk_modulus_GPa": 42.0}, "structure": {"cell": {"a": 4.831, "c": 13.021}, "sites": [["Mg", "3a", 0, 0, 0], ["Ni", "3b", 0, 0, 0.5], ["F", "18f", 0.0193, 0.3086, 0.5789]], "relaxed_in": "r²SCAN+U (U = 2.4 eV on Ni)", "starting_structure": "a calculated one from the Materials Project"}, "ground_state": {"method": "r²SCAN+U", "program": "dft", "energy_above_hull_meV_per_atom": 0, "band_gap_eV": 2.48, "magnetic_order": "none"}, "notes_on_the_results": {"notes": ["With 2% less and more volume (steps of 0.02 in ln V), and the shape and atoms relaxed, the pressure changes by +0.90 and −0.78 GPa, which is a bulk modulus of 42.0 GPa. Each 1% of volume changes a by 0.49% and c by 0.01%.", "The r²SCAN+U gap changes by +14 meV when squeezed and by −16 meV when stretched, so dE/d ln V is −0.74 eV and dE/dP is 17.6 meV per GPa.", "The gap stays direct, so the least direct gap has nearly the same slope.", "A slope of under 1 eV in the volume is within the method's error, so even its sign is unsure."]}, "run_times": {"this_property": ["r²SCAN+U relaxation in a fixed cell, 5 runs (8 atoms, 448 k-points): from 6 s (1 step) to 9 s (4 steps) on 16 vCPUs (AMD EPYC), summing to 36 s.", "r²SCAN+U single point with band energies, 3 runs (8 atoms, 448 k-points, bands at 40 k-points): 9 to 10 s each on 4 vCPUs (AMD EPYC), summing to 29 s.", "Together these used 12 vCPU-minutes."]}}